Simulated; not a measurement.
{"formula": "MgH2P2O6·4H2O", "space_group": "P-1", "property": "Bader charges", "method": {"name": "r²SCAN+rVV10, with Bader's analysis of the density", "program": "our DFT code", "known_error": "In our tests on over 100 crystals, our DFT code's and VASP's mean charges of an element differed by 0.01 e in the median, and by about 0.3 e at most, in perchlorates, where our DFT code's match a calculation with all the electrons."}, "notes": ["Sites are numbered by element in the order of the structure's list, and are given only where an element's atoms differ by 0.05 e or more.", "A Bader charge is not an oxidation state: in a salt it's usually smaller, and in an alloy it also counts how the atoms share the space.", "Our own script averages the atoms' charges, and gives any maximum of the density on a bond between two like atoms of a non-metal or metalloid to those atoms.", "The remaining notes are on the crystal's structure and ground state.", "The gap in r²SCAN+rVV10 is typically 20 to 30% too narrow, by our tests."], "structure": {"cell": {"a": 5.077, "b": 6.478, "c": 7.066, "alpha": 112.04, "beta": 98.59, "gamma": 98.15}, "sites": [["Mg", "1a", 0, 0, 0], ["H", "2i", 0.2303, 0.3314, 0.8964], ["H", "2i", 0.2431, 0.4455, 0.1408], ["H", "2i", 0.3136, 0.8692, 0.261], ["H", "2i", 0.372, 0.2892, 0.5696], ["H", "2i", 0.5178, 0.0316, 0.2027], ["P", "2i", 0.0612, 0.6728, 0.5095], ["O", "2i", 0.1381, 0.8358, 0.7358], ["O", "2i", 0.1983, 0.2881, 0.6182], ["O", "2i", 0.2272, 0.3018, 0.021], ["O", "2i", 0.2799, 0.6751, 0.3857], ["O", "2i", 0.3249, 0.9709, 0.1886]], "relaxed_in": "r²SCAN+rVV10", "starting_structure": "a measured one from the Crystallography Open Database"}, "values": {"mean_charges_e": {"Mg": 1.79, "H": 0.64, "P": 3.05, "O": -1.43}, "charges_of_unlike_sites_e": {"O1": -1.56, "O2": -1.46, "O3": -1.3, "O4": -1.53, "O5": -1.31}, "mean_basin_volumes_Å3": {"Mg": 4.5, "H": 1.7, "P": 5.6, "O": 17.5}}, "ground_state": {"method": "r²SCAN+rVV10", "program": "our DFT code", "energy_above_hull_meV_per_atom": 37, "magnetic_order": "none"}, "run_times": {"this_property": ["Our DFT code, r²SCAN+rVV10 single point with Bader charges (23 atoms, 200 k-points): 12 s on 16 vCPUs (AMD EPYC)."]}}